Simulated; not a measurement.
{"formula": "Ba3Rh6PtB2", "space_group": "R-3m", "property": "electric field gradients and quadrupole couplings", "method": {"name": "r²SCAN", "program": "dft", "known_error": "These runs use's own PAW data, which differ from the ground state's."}, "notes": ["The gradients are for atoms at rest. Vzz is the tensor's principal value of largest size. A coupling is the size of eQVzz/h, for the isotope's tabulated quadrupole moment Q (Stone, IAEA, INDC(NDS)-0833, 2021). A site's number counts its element's sites in the structure's order.", "Spin–orbit coupling is left out, which can move the gradients at and beside Pt. In our tests it moved some heavy elements' by next to nothing, and Bi's in Bi₂Se₃ by over half.", "We haven't compared a gradient at Pt with measurement, so the known error doesn't cover it."], "caution": "Some of these results are doubtful; see the notes after them.", "structure": {"cell": {"a": 5.645, "c": 22.967}, "sites": [["Ba", "3a", 0, 0, 0], ["Ba", "6c", 0, 0, 0.1443], ["Rh", "18h", 0.1596, 0.8404, 0.396], ["Pt", "3b", 0, 0, 0.5], ["B", "6c", 0, 0, 0.3295]], "relaxed_in": "r²SCAN", "starting_structure": "a calculated one from the Open Quantum Materials Database"}, "values": {"sites": {"Ba1": {"Vzz_1e21_V_per_m2": 26.4, "asymmetry": 0.0, "isotope": "137Ba", "quadrupole_coupling_size_MHz": 151, "highest_NQR_line_MHz": 75.3}, "Ba2": {"Vzz_1e21_V_per_m2": 0.91, "asymmetry": 0.0, "isotope": "137Ba", "quadrupole_coupling_size_MHz": 5.2, "highest_NQR_line_MHz": 2.6}, "Rh": {"Vzz_1e21_V_per_m2": -9.44, "asymmetry": 0.41}, "Pt": {"Vzz_1e21_V_per_m2": -42.5, "asymmetry": 0.0, "Vzz_axis": "along c"}, "B": {"Vzz_1e21_V_per_m2": -0.56, "asymmetry": 0.0, "isotope": "11B", "quadrupole_coupling_size_MHz": 0.549, "highest_NQR_line_MHz": 0.275}}}, "ground_state": {"method": "r²SCAN", "program": "dft", "energy_above_hull_meV_per_atom": 0, "magnetic_order": "none"}, "notes_on_the_results": {"notes": ["By Löwdin's projections in the DFT code, Pt's d orbitals hold 9.01 electrons, and dxy + dx²−y² − (dxz + dyz)/2 − dz² is +0.10, with z along the axis of Vzz. These counts move charge from anions to cations, so they compare only between sites with like neighbours, and to about 0.03 electron. A positive imbalance makes Vzz more positive, but uneven p orbitals, which aren't counted, often outweigh it.", "The gradient at Pt is what is left of large parts that cancel.", "At Ba1, Ba2, Rh and B, a coarser mesh of k-points may change the gradient by up to a quarter, or by 0.04 × 10²¹ V/m² where it is small."]}, "run_times": {"this_property": ["r²SCAN single point with electric field gradients (12 atoms, 1,323 k-points): 2.0 min on 4 vCPUs (Intel Xeon).", "r²SCAN single point with electric field gradients on a coarser k-mesh as a check (12 atoms, 500 k-points): 18 s on 4 vCPUs (Intel Xeon).", "r²SCAN single point (12 atoms, 500 k-points): 41 s on 4 vCPUs (AMD EPYC).", "Together these used 12 vCPU-minutes."]}}